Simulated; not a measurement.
{"material": "amorphous SiO₂/largely crystalline HfO₂ with an oxide layer of 75% U and 25% Te", "family": "dipole layers between amorphous silica and largely crystalline hafnia", "design": {"dopant": "Te", "codopant": "U", "share": 75}, "added_cations_1e14_per_cm2": {"Te": 1.81, "U": 5.44}, "method": "Learned potentials made this structure. NEP89 quenched the two films, and PET-MAD relaxed them, and then, with every mass set to 25 u, melted the middle of the stack at 5000 K, held it at 3200 K for 4.5 ps, cooled it to 1400 K in 9 ps and then to 100 K, and relaxed it. r²SCAN at 500 eV (PAW, Γ point, dipole correction) then relaxed it for up to 12 steps, towards 0.12 eV/Å. Atoms tagged 0 stayed where the potentials put them, and those tagged 2 moved as one body. The undoped stacks' and crystalline oxides' values were calculated beforehand in the DFT code, with the same PAW files. A threshold shift is the vacuum step of a blank, which is the same stack with a layer of HfO₂, less this stack's.", "check_against_measurements": "This method missed its check: for six elements, differences between mean shifts were 0.32 V off, where 0.25 was allowed and predicting no change gives 0.44. That supports a large change's direction, and not its size. The other quantities are unchecked. No measured shift was compared for Te. No measured shift was compared for U.", "limits": "There is no silicon channel, gate metal or fixed charge, and the layer was put at the interface by hand. The potentials have no explicit long-range electrostatics. PET-MAD's energies favour large dipoles more than r²SCAN's do, so it probably exaggerates differences between layers. The slab's free faces can set its gap. The melt's height is fixed by an assumed volume for each oxide, which the added thickness mostly repeats.", "note": "This is one small glass. Its step scatters from glass to glass by 0.6 to 1.2 V, depending on the layer, so only the mean of many is a prediction. A state's shares are as the DFT code divides it among the atoms, and another division would give other shares.", "zero_of_the_shifts": "The blank only adds HfO₂ to HfO₂, which should shift nothing, yet its vacuum step lies 0.26 ± 0.05 V from that of the stack with no layer, for an unknown cause. So the zero of these shifts is unsure by about that much, and those from the blank were mostly more negative than the measured ones.", "threshold_shift_of_all_cells_V": {"mean": -0.305, "standard_error": 0.071, "cells": 121, "mean_from_the_stack_with_no_layer": -0.029}, "r2SCAN": {"vacuum_step_hafnia_less_silica_eV": -0.998, "slab_gap_eV": 1.482, "highest_filled_state_shares": {"Si": 0.0, "O": 0.95, "Hf": 0.05, "U": 0.0, "Te": 0.0}, "lowest_empty_state_shares": {"Si": 0.0, "O": 0.11, "Hf": 0.0, "U": 0.89, "Te": 0.0}, "threshold_shift_V": -1.307, "largest_force_left_eV_per_angstrom": 0.072, "dopants": {"Te": {"effective_coordination_number": 3.24, "oxygen_bond_angstrom": 1.927, "share_of_its_oxygens_on_Si": 0.43, "share_of_its_oxygens_on_Hf": 0.43}, "U": {"effective_coordination_number": 4.2, "oxygen_bond_angstrom": 1.987, "share_of_its_oxygens_on_Si": 0.15, "share_of_its_oxygens_on_Hf": 0.59}}, "Si_O_Si_bridges": 44, "oxygens_on_one_Si": 8, "O_O_bonds": 0}, "structure_from_the_learned_potentials": {"cell_angstrom": [10.5, 10.5, 31.0], "elements": "Si O Si Si Si O O Si O O Si O O O O O Si O Si O O O O Si O Si Si O O O O Si O O O Si Si Si O O O Si Si Si Si O Si O O O O O O Si O O Si O O O O O O O O O Si O O Si O O Hf Hf O O O O Hf O Hf O O O O O O O Hf O O O O Hf Hf O O O Hf Hf O O Hf Hf O O O Hf O O O O O O O Hf Hf O Hf O O O O O O O O Hf O Hf O Hf Hf O O Hf O Hf O Hf O Hf Hf O U O O O U O O U O O O O O O U O U O O O O O O O O U O Te O Te", "tags": "000101000001100001110101011000110100001110110110101011000011010011101011212221211122111211212222122122212211221122212211112211121211211221221111111111111111111111111111111111", "positions_angstrom": [[4.517, 4.554, 6.425], [3.075, 4.313, 7.119], [4.161, 9.939, 6.443], [5.274, 1.052, 14.209], [8.043, 7.101, 6.508], [4.315, 0.626, 10.466], [4.951, 3.144, 5.769], [3.866, 0.668, 8.923], [1.1, 3.578, 8.785], [8.564, 9.489, 8.874], [5.426, 1.963, 6.786], [7.549, 8.984, 11.121], [8.16, 2.903, 12.625], [9.339, 2.092, 8.514], [1.422, 2.11, 6.678], [8.844, 5.83, 5.912], [1.598, 0.598, 7.259], [7.581, 8.693, 13.705], [5.209, 3.983, 13.606], [10.198, 9.241, 11.048], [9.036, 8.365, 6.57], [5.449, 4.412, 12.063], [6.899, 2.22, 7.351], [3.066, 7.552, 12.27], [2.257, 0.732, 8.737], [5.357, 5.888, 11.391], [8.775, 9.82, 10.451], [7.51, 6.721, 8.006], [4.508, 1.939, 8.14], [8.569, 0.456, 6.617], [7.745, 0.731, 17.425], [10.473, 8.178, 12.261], [5.689, 4.797, 7.532], [4.646, 2.647, 19.466], [2.621, 10.382, 6.223], [6.006, 6.187, 8.304], [9.541, 4.578, 6.627], [8.461, 1.982, 7.132], [5.802, 5.932, 9.862], [6.406, 6.848, 12.205], [8.665, 0.875, 10.899], [9.264, 9.726, 7.407], [4.48, 6.596, 14.818], [3.82, 10.415, 11.842], [1.624, 3.633, 7.232], [10.409, 1.663, 12.738], [7.707, 2.725, 14.163], [5.227, 0.574, 5.971], [8.666, 8.679, 16.127], [0.638, 4.596, 6.368], [9.766, 3.34, 10.714], [5.017, 7.252, 7.584], [0.598, 9.141, 17.434], [7.648, 7.864, 12.281], [9.304, 4.631, 8.261], [4.519, 5.859, 5.434], [5.155, 7.275, 5.957], [0.322, 10.137, 7.451], [9.152, 7.203, 12.194], [4.509, 2.495, 13.748], [6.736, 7.377, 5.573], [3.561, 8.866, 11.491], [4.384, 8.617, 5.536], [4.37, 9.854, 8.082], [10.401, 8.934, 13.741], [0.387, 3.182, 17.194], [9.274, 2.156, 11.724], [8.979, 3.137, 6.11], [0.992, 6.63, 16.252], [10.008, 3.449, 9.146], [6.619, 3.933, 14.407], [3.802, 6.328, 11.51], [3.567, 2.891, 24.045], [1.16, 6.191, 21.558], [8.811, 1.48, 23.56], [3.57, 1.519, 25.52], [1.82, 4.009, 23.743], [3.043, 0.563, 17.729], [0.069, 2.894, 24.041], [10.426, 2.436, 21.794], [8.898, 2.462, 17.339], [1.768, 1.454, 15.085], [5.316, 1.48, 23.559], [3.565, 6.778, 25.491], [6.132, 2.874, 17.111], [9.868, 1.066, 19.153], [8.441, 10.18, 21.039], [1.822, 9.266, 23.731], [5.476, 6.634, 21.403], [2.971, 3.352, 16.898], [7.068, 4.339, 25.564], [7.335, 6.168, 20.527], [3.564, 4.336, 25.566], [0.071, 8.149, 24.012], [5.316, 5.487, 25.129], [8.816, 4.006, 23.749], [5.151, 7.991, 19.85], [3.574, 9.575, 25.55], [8.821, 0.224, 25.137], [3.228, 9.009, 20.392], [5.316, 4.007, 23.754], [0.07, 4.339, 25.558], [7.071, 8.145, 24.016], [1.753, 1.85, 21.262], [0.067, 6.779, 25.483], [5.313, 6.734, 23.537], [3.513, 2.557, 21.922], [0.935, 7.364, 18.333], [5.325, 9.263, 23.734], [1.82, 6.738, 23.533], [1.925, 7.328, 20.203], [1.966, 10.472, 20.762], [7.065, 1.521, 25.521], [0.072, 9.576, 25.55], [0.07, 1.52, 25.511], [8.686, 1.711, 20.969], [3.572, 8.146, 24.013], [7.065, 6.779, 25.492], [5.311, 1.915, 21.267], [3.743, 7.875, 21.937], [7.09, 2.666, 21.9], [10.164, 8.508, 19.563], [8.812, 6.735, 23.534], [7.074, 9.576, 25.555], [6.95, 8.263, 21.848], [1.981, 2.516, 19.36], [0.058, 7.969, 22.012], [1.819, 5.487, 25.122], [8.62, 3.245, 19.447], [7.065, 2.893, 24.047], [4.754, 10.446, 21.041], [6.53, 9.669, 20.293], [8.818, 5.487, 25.124], [1.934, 4.508, 20.978], [1.449, 4.235, 14.574], [5.323, 0.225, 25.138], [1.824, 1.482, 23.558], [8.869, 7.819, 21.023], [8.82, 9.264, 23.732], [1.823, 0.225, 25.136], [5.382, 10.049, 18.375], [8.494, 5.226, 19.18], [3.387, 4.288, 19.595], [6.752, 1.171, 19.87], [1.6, 1.639, 17.429], [4.59, 4.974, 21.062], [3.032, 8.295, 18.331], [9.596, 6.479, 17.969], [7.99, 6.287, 16.176], [4.476, 5.715, 18.565], [4.908, 0.666, 15.705], [1.88, 4.95, 16.341], [8.98, 6.001, 14.732], [4.223, 5.049, 14.312], [7.012, 6.434, 17.742], [6.874, 1.309, 14.146], [4.946, 0.011, 13.018], [1.43, 7.478, 12.203], [1.862, 2.332, 13.409], [3.637, 6.629, 16.214], [9.323, 9.822, 18.126], [2.484, 0.557, 12.425], [2.156, 3.342, 11.968], [8.783, 2.636, 15.308], [10.147, 0.784, 16.69], [1.907, 5.411, 18.326], [7.77, 8.694, 19.02], [8.342, 4.41, 17.198], [9.892, 5.939, 20.569], [5.566, 1.291, 17.74], [3.671, 7.56, 13.785], [8.9, 9.766, 14.597], [6.021, 6.828, 15.17], [4.681, 7.424, 17.846]]}, "structure_after_r2SCAN": {"cell_angstrom": [10.5, 10.5, 31.0], "elements": "Si O Si Si Si O O Si O O Si O O O O O Si O Si O O O O Si O Si Si O O O O Si O O O Si Si Si O O O Si Si Si Si O Si O O O O O O Si O O Si O O O O O O O O O Si O O Si O O Hf Hf O O O O Hf O Hf O O O O O O O Hf O O O O Hf Hf O O O Hf Hf O O Hf Hf O O O Hf O O O O O O O Hf Hf O Hf O O O O O O O O Hf O Hf O Hf Hf O O Hf O Hf O Hf O Hf Hf O U O O O U O O U O O O O O O U O U O O O O O O O O U O Te O Te", "tags": "000101000001100001110101011000110100001110110110101011000011010011101011212221211122111211212222122122212211221122212211112211121211211221221111111111111111111111111111111111", "positions_angstrom": [[4.517, 4.554, 6.425], [3.075, 4.313, 7.119], [4.161, 9.939, 6.443], [4.981, 1.117, 14.17], [8.043, 7.101, 6.508], [4.235, 0.612, 10.488], [4.951, 3.144, 5.769], [3.866, 0.668, 8.923], [1.1, 3.578, 8.785], [8.564, 9.489, 8.874], [5.426, 1.963, 6.786], [7.361, 9.019, 11.054], [7.959, 2.954, 12.585], [9.339, 2.092, 8.514], [1.422, 2.11, 6.678], [8.844, 5.83, 5.912], [1.598, 0.598, 7.259], [7.314, 8.774, 13.642], [4.903, 4.038, 13.506], [10.004, 9.251, 11.143], [9.036, 8.365, 6.57], [5.152, 4.484, 11.976], [6.899, 2.22, 7.351], [2.76, 7.594, 12.196], [2.257, 0.732, 8.737], [5.13, 5.975, 11.33], [8.637, 9.845, 10.456], [7.51, 6.721, 8.006], [4.508, 1.939, 8.14], [8.569, 0.456, 6.617], [7.191, 0.767, 17.473], [10.209, 8.118, 12.296], [5.689, 4.797, 7.532], [4.042, 2.65, 19.464], [2.621, 10.382, 6.223], [6.006, 6.187, 8.304], [9.541, 4.578, 6.627], [8.461, 1.982, 7.132], [5.729, 5.976, 9.855], [6.126, 6.934, 12.202], [8.531, 0.904, 10.906], [9.264, 9.726, 7.407], [4.011, 6.586, 14.794], [3.544, 10.509, 11.837], [1.624, 3.633, 7.232], [10.208, 1.76, 12.797], [7.404, 2.779, 14.091], [5.227, 0.574, 5.971], [8.216, 8.787, 16.115], [0.638, 4.596, 6.368], [9.678, 3.353, 10.704], [5.017, 7.252, 7.584], [0.006, 9.248, 17.545], [7.395, 7.914, 12.236], [9.304, 4.631, 8.261], [4.519, 5.859, 5.434], [5.155, 7.275, 5.957], [0.322, 10.137, 7.451], [8.865, 7.188, 12.18], [4.222, 2.541, 13.649], [6.736, 7.377, 5.573], [3.108, 8.996, 11.503], [4.384, 8.617, 5.536], [4.37, 9.854, 8.082], [10.124, 8.818, 13.806], [-0.163, 3.249, 17.294], [9.111, 2.206, 11.72], [8.979, 3.137, 6.11], [0.392, 6.72, 16.367], [10.008, 3.449, 9.146], [6.305, 3.981, 14.309], [3.591, 6.474, 11.367], [2.849, 2.898, 24.09], [0.502, 6.221, 21.604], [8.092, 1.487, 23.605], [2.851, 1.525, 25.565], [1.102, 4.016, 23.788], [2.533, 0.662, 17.693], [-0.65, 2.901, 24.086], [9.729, 2.457, 21.838], [8.308, 2.558, 17.367], [1.437, 1.561, 15.122], [4.598, 1.487, 23.604], [2.847, 6.785, 25.536], [5.855, 2.947, 17.257], [9.215, 1.126, 19.246], [7.747, 10.185, 21.062], [1.104, 9.272, 23.776], [4.802, 6.65, 21.456], [2.411, 3.45, 17.069], [6.35, 4.346, 25.609], [6.685, 6.214, 20.585], [2.846, 4.343, 25.611], [-0.648, 8.156, 24.057], [4.598, 5.494, 25.174], [8.098, 4.013, 23.794], [4.487, 7.985, 19.858], [2.855, 9.582, 25.595], [8.102, 0.231, 25.182], [2.583, 9.019, 20.413], [4.597, 4.013, 23.799], [-0.648, 4.346, 25.603], [6.352, 8.152, 24.061], [1.054, 1.826, 21.318], [-0.651, 6.785, 25.528], [4.595, 6.74, 23.582], [2.817, 2.566, 21.936], [0.286, 7.43, 18.423], [4.607, 9.27, 23.779], [1.102, 6.745, 23.578], [1.251, 7.391, 20.258], [1.309, 10.469, 20.772], [6.347, 1.528, 25.566], [-0.646, 9.583, 25.595], [-0.649, 1.527, 25.556], [7.998, 1.749, 21.005], [2.854, 8.153, 24.058], [6.347, 6.786, 25.537], [4.619, 1.928, 21.307], [3.062, 7.886, 21.964], [6.39, 2.674, 21.939], [9.512, 8.628, 19.678], [8.094, 6.742, 23.579], [6.356, 9.582, 25.6], [6.242, 8.293, 21.884], [1.374, 2.494, 19.428], [-0.631, 7.976, 22.065], [1.101, 5.494, 25.167], [7.941, 3.31, 19.472], [6.347, 2.899, 24.092], [4.093, 10.457, 21.04], [5.859, 9.681, 20.306], [8.099, 5.493, 25.169], [1.302, 4.571, 21.002], [1.055, 4.388, 14.647], [4.604, 0.231, 25.183], [1.105, 1.489, 23.603], [8.184, 7.86, 21.109], [8.102, 9.27, 23.777], [1.105, 0.231, 25.181], [4.79, 10.113, 18.362], [7.85, 5.301, 19.221], [2.725, 4.268, 19.613], [6.104, 1.196, 19.9], [1.033, 1.674, 17.446], [3.98, 4.982, 21.021], [2.395, 8.294, 18.327], [8.902, 6.72, 18.048], [7.44, 6.402, 16.246], [3.738, 5.71, 18.507], [4.607, 0.858, 15.7], [1.279, 5.032, 16.459], [8.432, 6.142, 14.796], [3.885, 5.054, 14.222], [6.382, 6.35, 17.812], [6.577, 1.356, 14.038], [4.605, -0.004, 13.077], [1.137, 7.381, 12.167], [1.616, 2.5, 13.476], [3.075, 6.598, 16.132], [8.707, 9.861, 18.229], [2.282, 0.845, 12.336], [1.881, 3.577, 12.091], [8.361, 2.703, 15.338], [9.634, 0.905, 16.769], [1.168, 5.461, 18.424], [7.095, 8.751, 18.991], [7.999, 4.558, 17.195], [9.254, 6.008, 20.567], [5.055, 1.383, 17.798], [3.313, 7.572, 13.719], [8.643, 9.76, 14.571], [5.523, 6.894, 15.218], [4.033, 7.414, 17.849]]}, "run_times": ["melt and quench of 2 cells with the learned potential PET-MAD, 64 runs (174 atoms): 2,227 to 6,177 s each on 4 vCPUs (AMD EPYC, Intel Xeon).", "r²SCAN relaxation, 127 runs (174 atoms): 573 to 6,241 s each on 16 vCPUs (AMD EPYC, Intel Xeon).", "HSE06 single point, 4 runs (174 atoms): 844 to 1,177 s each on 16 vCPUs (AMD EPYC)."]}